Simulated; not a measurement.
{"formula": "Ca4Y3ScTe8", "space_group": "R-3m", "property": "band gap", "method": {"name": "HSE06, without phonons or spin–orbit coupling", "program": "dft", "known_error": "In our tests HSE06 left no gap in two magnets that are measured to have one of about 1 eV or more."}, "notes": ["The calculation keeps the crystal's symmetry, so it could miss a gap that needs orbitals or charges to order, or atoms to pair."], "caution": "Some of these results are doubtful; see the notes after them.", "values": {"band_gap_eV": 0.0, "sizes_of_the_largest_moments_within_atomic_spheres_μB": {"Sc": 0.31}}, "structure": {"cell": {"a": 8.696, "c": 21.72}, "sites": [["Ca", "3a", 0, 0, 0], ["Ca", "9e", 0.5, 0, 0], ["Y", "9d", 0.5, 0, 0.5], ["Sc", "3b", 0, 0, 0.5], ["Te", "6c", 0, 0, 0.2489], ["Te", "18h", 0.1634, 0.8366, 0.5806]], "relaxed_in": "r²SCAN+rVV10", "starting_structure": "a calculated one from the Alexandria database"}, "ground_state": {"method": "r²SCAN+rVV10", "program": "dft", "energy_above_hull_meV_per_atom": 41, "band_gap_eV": 0.0, "band_gap_with_spin_orbit_eV": 0.0, "magnetic_order": "ferromagnetic", "kind_of_order_is_decided_in_this_method": false}, "notes_on_the_results": {"notes": ["Neither spin has a gap at the Fermi level in HSE06.", "HSE06's run for the gap ends with other moments than the ground state's: the net moment per formula unit goes from 0.19 to 0.58 μB.", "The remaining notes are on the crystal's structure and ground state.", "The magnetic order is undecided, since the lowest states are too close to rank with confidence. DFT often gives a metal weak moments that the real one lacks, so this one's may not be real."]}, "run_times": {"this_property": ["HSE06 single point with band energies (16 atoms, 3×3×3 k-mesh, bands at 5 k-points, spin-polarised): 3.6 min on 16 vCPUs (Intel Xeon)."]}}